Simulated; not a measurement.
{"formula": "CsBe2VCl8", "space_group": "R-3", "property": "Bader charges", "method": {"name": "r²SCAN+U+rVV10 (U = 1 eV on V), with Bader's analysis of the density", "program": "our DFT code", "known_error": "In our tests on over 100 crystals, our DFT code's and VASP's mean charges of an element differed by 0.01 e in the median, and by about 0.3 e at most, in perchlorates, where our DFT code's match a calculation with all the electrons."}, "notes": ["Sites are numbered by element in the order of the structure's list, and are given only where an element's atoms differ by 0.05 e or more.", "A Bader charge is not an oxidation state: in a salt it's usually smaller, and in an alloy it also counts how the atoms share the space.", "Our own script averages the atoms' charges, and gives any maximum of the density on a bond between two like atoms of a non-metal or metalloid to those atoms.", "The remaining notes are on the crystal's structure and ground state.", "In our tests on five chlorides and bromides, the gap in r²SCAN with a U was up to 1.5 eV too narrow.", "r²SCAN+U+rVV10 can choose the wrong magnetic order, or give one to a crystal that really has none."], "caution": "The crystal's structure or ground state is in some doubt; see the notes after the results.", "values": {"mean_charges_e": {"Cs": 0.88, "Be": 1.72, "V": 1.8, "Cl": -0.77}, "charges_of_unlike_sites_e": {"Cl1": -0.84, "Cl2": -0.74}, "mean_basin_volumes_Å3": {"Cs": 35.5, "Be": 1.8, "V": 9.4, "Cl": 28.8}}, "structure": {"cell": {"a": 5.988, "c": 26.972}, "sites": [["Cs", "3a", 0, 0, 0], ["Be", "6c", 0, 0, 0.2426], ["V", "3b", 0, 0, 0.5], ["Cl", "6c", 0, 0, 0.3145], ["Cl", "18f", 0.0004, 0.3464, 0.1153]], "relaxed_in": "r²SCAN+U+rVV10 (U = 1 eV on V)", "starting_structure": "a calculated one from the Alexandria database"}, "ground_state": {"method": "r²SCAN+U+rVV10", "program": "our DFT code", "energy_above_hull_meV_per_atom": 39, "magnetic_order": "ferromagnetic", "kind_of_order_is_decided_in_this_method": false}, "notes_on_the_results": {"notes": ["The remaining notes are on the crystal's structure and ground state.", "The crystal's relaxation moved far from the starting structure.", "The magnetic order is undecided, since the lowest states are too close to rank with confidence."]}, "run_times": {"this_property": ["Our DFT code, r²SCAN+U+rVV10 single point with Bader charges (12 atoms, 196 k-points, spin-polarised): 32 s on 16 vCPUs (Intel Xeon)."]}}